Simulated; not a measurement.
{"formula": "GdScAu2Ge2", "space_group": "P3m1", "property": "band gap", "method": {"name": "HSE06, without phonons or spin–orbit coupling", "program": "dft", "known_error": "In our tests HSE06 closed several narrow gaps, of up to 0.3 eV, and an optical one of 0.75 eV. A zero can also be false where the real crystal has a lower symmetry."}, "notes": ["The remaining notes are on the crystal's structure and ground state.", "r²SCAN can choose the wrong magnetic order in a metal."], "caution": "The crystal's structure or ground state is in some doubt; see the notes after the results.", "values": {"band_gap_eV": 0.0}, "structure": {"cell": {"a": 4.38, "c": 7.22}, "sites": [["Gd", "1a", 0, 0, 0], ["Sc", "1a", 0, 0, 0.4975], ["Au", "1b", "1/3", "2/3", 0.312], ["Au", "1c", "2/3", "1/3", 0.7622], ["Ge", "1b", "1/3", "2/3", 0.6949], ["Ge", "1c", "2/3", "1/3", 0.2162]], "relaxed_in": "r²SCAN", "starting_structure": "a calculated one from the Open Quantum Materials Database"}, "ground_state": {"method": "r²SCAN", "program": "dft", "energy_above_hull_meV_per_atom": 2, "band_gap_eV": 0.0, "band_gap_with_spin_orbit_eV": 0.0, "magnetic_order": "antiferromagnetic", "kind_of_order_is_decided_in_this_method": false}, "notes_on_the_results": {"notes": ["The valence and conduction bands overlap, by at least 0.50 eV.", "The remaining notes are on the crystal's structure and ground state.", "The magnetic order is undecided, since the lowest states are too close to rank with confidence."]}, "run_times": {"this_property": ["HSE06 single point with band energies, 2 runs (12 atoms, 72 k-points, bands at 10 k-points, spin-polarised): 2.6 to 3.6 min each on 16 vCPUs (Intel Xeon).", "PBEsol+U single point, 2 runs (12 atoms, 12 k-points, spin-polarised): 9 to 12 s each on 4 vCPUs (Intel Xeon).", "PBEsol+U search for the lowest filling of the orbitals (12 atoms, 12 k-points, spin-polarised, light settings): 53 s on 4 vCPUs (Intel Xeon).", "Together these used 1.7 vCPU-hours."]}}